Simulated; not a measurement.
{"formula": "TlAgF4", "space_group": "Cmmm", "property": "effective masses", "method": {"name": "r²SCAN without spin–orbit coupling or phonons, as the bare bands' conductivity masses, averaged over each edge's carriers at 300 K", "program": "The DFT code and BoltzTraP2 26.3.1"}, "notes": ["A carrier's mass is the harmonic mean over directions.", "The distance to the next band is the least at one k-point, among the states within 0.1 eV of the edge.", "Spin–orbit coupling on its heavy atoms can change the masses markedly.", "Coordinates of k are in the reciprocal axes of the conventional cell.", "The remaining notes are on the crystal's structure and ground state.", "r²SCAN puts Cu's and Ag's filled d levels too high, so such a compound's gap is typically 1 to 2 eV too narrow, and can close."], "caution": "Some of these results are doubtful; see the notes after them.", "structure": {"cell": {"a": 7.401, "b": 7.581, "c": 3.573}, "sites": [["Tl", "2a", 0, 0, 0], ["Ag", "2c", 0.5, 0, 0.5], ["F", "4g", 0.2834, 0, 0], ["F", "4j", 0, 0.1825, 0.5]], "relaxed_in": "r²SCAN", "starting_structure": "a calculated one, made by putting other elements into a structure from the Materials Project or the Crystallography Open Database and relaxing it with the learned potential PET-OMat"}, "values": {"electron_mass_mₑ": 0.56, "electron_masses_by_direction_mₑ": {"along a": 0.52, "along c": 0.53, "along b": 0.63}, "electron_density_of_states_mass_mₑ": 0.56, "effective_density_of_conduction_states_at_300_K_per_cm3": 1.1e+19, "conduction_bottom_at": "Γ", "distance_to_the_next_conduction_band_eV": "over 5", "hole_mass_mₑ": 5.9, "hole_masses_by_direction_mₑ": {"along c": 2.8, "along a": 12, "along b": 15}, "hole_density_of_states_mass_mₑ": 14, "effective_density_of_valence_states_at_300_K_per_cm3": 1.3e+21, "valence_top_at": "zone-boundary point k = (0, 1, 0)", "distance_to_the_next_valence_band_eV": 0.05}, "ground_state": {"method": "r²SCAN", "program": "dft", "energy_above_hull_meV_per_atom": 44, "magnetic_order": "none"}, "notes_on_the_results": {"notes": ["Electrons, whose edge lies at Γ: 0.52 mₑ along a, 0.53 along c and 0.63 along b, with a harmonic mean of 0.56. Their density-of-states mass, with all bands and valleys, is 0.56 mₑ. At the edge's own wavevector, the next band lies 5.53 eV higher. Among the states within 0.1 eV of the edge, that vertical distance falls to about 5.14 eV.", "The valence band comes within 0.02 eV of its top at Γ too.", "The gap of these bands, 0.21 eV, is well under HSE06's with spin–orbit coupling, 1.40, so their edges may be other states than the real ones, or have other shapes.", "The remaining notes are on the crystal's structure and ground state.", "Another structure of this formula, one from Alexandria in space group Pnc2, lies 12 meV per atom below the crystal."], "on_the_method": {"known_error": "We have no test on bands as narrow as its holes', whose masses depend strongly on the functional, and whose real carriers often hop as small polarons."}}, "run_times": {"this_property": ["r²SCAN single point with band energies, 6 runs (6 atoms, 216 k-points): from 3 s (bands at 1 k-point) to 26 s (bands at 320 k-points) on 4 vCPUs, summing to 78 s.", "BoltzTraP2, band interpolation and Boltzmann transport (6 atoms, 3 bands, 608 irreducible k-points): 7 s on 4 vCPUs (Intel Xeon).", "Together these used 5.7 vCPU-minutes."]}}